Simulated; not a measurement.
{"material": "amorphous SiO₂/largely crystalline HfO₂ with an oxide layer of 75% Pb and 25% Th", "family": "dipole layers between amorphous silica and largely crystalline hafnia", "design": {"dopant": "Pb", "codopant": "Th", "share": 25}, "added_cations_1e14_per_cm2": {"Pb": 5.44, "Th": 1.81}, "method": "Learned potentials made this structure. NEP89 quenched the two films, and PET-MAD relaxed them, and then, with every mass set to 25 u, melted the middle of the stack at 5000 K, held it at 3200 K for 4.5 ps, cooled it to 1400 K in 9 ps and then to 100 K, and relaxed it. r²SCAN at 500 eV (PAW, Γ point, dipole correction) then relaxed it for up to 12 steps, towards 0.12 eV/Å. Atoms tagged 0 stayed where the potentials put them, and those tagged 2 moved as one body. The undoped stacks' and crystalline oxides' values were calculated beforehand in the DFT code, with the same PAW files. A threshold shift is the vacuum step of a blank, which is the same stack with a layer of HfO₂, less this stack's.", "check_against_measurements": "This method missed its check: for six elements, differences between mean shifts were 0.32 V off, where 0.25 was allowed and predicting no change gives 0.44. That supports a large change's direction, and not its size. The other quantities are unchecked. No measured shift was compared for Pb. No measured shift was compared for Th.", "limits": "There is no silicon channel, gate metal or fixed charge, and the layer was put at the interface by hand. The potentials have no explicit long-range electrostatics. PET-MAD's energies favour large dipoles more than r²SCAN's do, so it probably exaggerates differences between layers. The slab's free faces can set its gap. The melt's height is fixed by an assumed volume for each oxide, which the added thickness mostly repeats.", "note": "This is one small glass. Its step scatters from glass to glass by 0.6 to 1.2 V, depending on the layer, so only the mean of many is a prediction. A state's shares are as the DFT code divides it among the atoms, and another division would give other shares.", "zero_of_the_shifts": "The blank only adds HfO₂ to HfO₂, which should shift nothing, yet its vacuum step lies 0.26 ± 0.05 V from that of the stack with no layer, for an unknown cause. So the zero of these shifts is unsure by about that much, and those from the blank were mostly more negative than the measured ones.", "threshold_shift_of_all_cells_V": {"mean": -0.705, "standard_error": 0.078, "cells": 128, "mean_from_the_stack_with_no_layer": -0.44}, "r2SCAN": {"vacuum_step_hafnia_less_silica_eV": -0.243, "slab_gap_eV": 3.12, "highest_filled_state_shares": {"O": 0.73, "Si": 0.02, "Hf": 0.01, "Pb": 0.24, "Th": 0.0}, "lowest_empty_state_shares": {"O": 0.36, "Si": 0.03, "Hf": 0.0, "Pb": 0.61, "Th": 0.0}, "threshold_shift_V": -1.587, "largest_force_left_eV_per_angstrom": 0.441, "dopants": {"Pb": {"effective_coordination_number": 3.36, "oxygen_bond_angstrom": 2.324, "share_of_its_oxygens_on_Si": 0.75, "share_of_its_oxygens_on_Hf": 0.35}, "Th": {"effective_coordination_number": 6.65, "oxygen_bond_angstrom": 2.355, "share_of_its_oxygens_on_Si": 0.5, "share_of_its_oxygens_on_Hf": 0.5}}, "Si_O_Si_bridges": 38, "oxygens_on_one_Si": 20, "O_O_bonds": 0}, "structure_from_the_learned_potentials": {"cell_angstrom": [10.5, 10.5, 30.0], "elements": "O O Si O O Si O O O O Si Si O Si O O Si Si Si O Si O O O Si Si O O O O Si Si O O O O Si O O O O O Si O Si Si O Si O O O O Si O O O O O O O O Si O Si Si Si O O Si O O O O O Hf O O O O O O Hf Hf Hf Hf O Hf Hf O O O O O O O Hf O Hf O O O O O O Hf O Hf Hf O O Hf O Hf O O O O O Hf Hf Hf O O Hf O O O Hf O O O Hf Hf O O Hf O O O O Hf Hf O O O O O O Pb Pb Th Pb Pb Th O O Pb O O O O Pb", "tags": "100111001101111001110010100101000110100000010100001100010110011111110101211221212111122111112222212112211222112221221111111122221112212212112222111111111111111111", "positions_angstrom": [[6.674, 4.439, 14.276], [4.109, 6.675, 7.575], [1.584, 4.051, 8.099], [9.193, 8.572, 12.019], [6.883, 5.1, 11.545], [1.869, 2.54, 10.73], [2.352, 7.379, 5.822], [8.678, 5.124, 7.716], [2.105, 1.247, 9.773], [8.242, 3.802, 9.684], [1.629, 8.667, 6.543], [6.115, 5.369, 13.009], [1.402, 7.593, 15.54], [2.074, 8.262, 9.691], [7.015, 9.77, 12.775], [1.655, 8.47, 8.169], [7.398, 9.168, 8.632], [10.37, 7.833, 16.025], [8.185, 9.809, 11.68], [6.185, 6.937, 13.279], [3.836, 0.393, 6.4], [2.869, 3.189, 7.631], [10.37, 9.374, 16.848], [0.127, 3.354, 7.934], [3.008, 4.89, 16.879], [7.943, 5.652, 6.352], [7.91, 9.407, 5.532], [0.715, 8.706, 10.491], [6.96, 10.434, 7.711], [2.335, 6.738, 10.09], [5.672, 6.67, 7.995], [6.789, 10.482, 6.091], [5.194, 10.15, 5.85], [3.27, 9.342, 9.942], [0.891, 7.235, 12.623], [5.534, 3.272, 6.757], [0.313, 8.646, 12.086], [0.074, 8.82, 6.055], [6.182, 8.06, 8.691], [6.534, 6.389, 6.664], [7.602, 4.289, 5.479], [2.514, 9.981, 6.148], [3.943, 3.288, 6.401], [4.619, 0.905, 10.522], [9.007, 8.393, 6.257], [6.124, 0.571, 16.172], [3.984, 0.674, 8.006], [2.973, 6.073, 6.569], [8.116, 2.613, 7.382], [3.692, 1.853, 5.646], [0.734, 2.178, 11.848], [1.59, 3.899, 9.793], [9.042, 3.619, 8.23], [3.614, 4.779, 5.747], [7.008, 1.477, 5.446], [1.755, 4.956, 17.949], [8.846, 6.849, 5.704], [3.246, 2.904, 11.478], [10.168, 1.222, 14.242], [8.65, 8.45, 7.856], [5.913, 5.393, 8.963], [3.474, 0.386, 9.501], [9.093, 0.673, 11.825], [10.453, 0.958, 12.677], [4.778, 2.377, 11.252], [6.724, 4.442, 10.078], [4.573, 4.799, 13.019], [5.68, 3.212, 10.232], [7.038, 2.917, 6.216], [7.699, 9.673, 10.128], [1.665, 5.462, 7.32], [6.172, 2.188, 16.547], [0.529, 6.092, 24.547], [6.905, 2.722, 20.486], [2.76, 4.398, 20.471], [8.17, 7.833, 22.539], [5.449, 0.837, 22.734], [6.832, 4.682, 18.512], [8.214, 2.581, 24.493], [1.453, 7.942, 18.679], [0.524, 2.592, 24.553], [5.368, 6.221, 19.166], [2.706, 7.889, 20.454], [10.451, 2.352, 18.969], [0.172, 6.192, 18.94], [0.522, 9.594, 24.554], [6.922, 4.332, 24.12], [7.951, 7.822, 20.436], [1.536, 9.582, 20.668], [4.208, 4.522, 19.158], [2.726, 4.82, 15.227], [9.242, 0.656, 18.823], [8.17, 4.33, 22.535], [8.214, 9.578, 24.499], [5.449, 4.337, 22.73], [1.672, 7.843, 24.125], [0.199, 0.84, 22.737], [5.456, 9.618, 19.192], [2.92, 7.848, 22.538], [3.974, 2.55, 20.889], [9.422, 7.847, 19.067], [8.169, 0.829, 22.541], [5.449, 7.84, 22.732], [9.398, 2.496, 20.759], [7.932, 0.839, 20.433], [0.197, 7.842, 22.738], [4.334, 2.588, 23.02], [6.92, 7.833, 24.123], [9.367, 6.042, 20.818], [6.633, 0.764, 18.909], [1.67, 0.842, 24.128], [8.219, 6.077, 24.494], [9.585, 2.587, 23.022], [6.831, 9.563, 20.727], [5.773, 2.586, 24.547], [2.965, 9.594, 24.498], [7.703, 0.26, 15.791], [3.991, 0.682, 18.885], [8.012, 4.419, 20.345], [0.099, 9.55, 19.202], [9.584, 0.634, 16.065], [1.564, 6.071, 20.467], [4.035, 6.182, 17.086], [2.696, 0.863, 20.366], [2.92, 4.34, 22.534], [2.97, 6.092, 24.489], [2.967, 2.595, 24.496], [9.587, 6.086, 23.021], [9.351, 9.626, 20.891], [6.616, 7.848, 18.837], [6.793, 6.057, 20.662], [9.583, 9.589, 23.025], [6.918, 0.832, 24.125], [9.562, 4.354, 18.828], [5.776, 6.086, 24.544], [4.337, 6.089, 23.016], [4.11, 7.952, 18.994], [0.199, 4.337, 22.736], [4.105, 6.241, 20.906], [1.566, 2.831, 20.126], [1.674, 4.34, 24.123], [4.332, 9.59, 23.023], [5.772, 9.585, 24.551], [2.92, 0.846, 22.541], [9.964, 6.522, 16.947], [5.105, 0.716, 14.895], [4.072, 9.623, 20.896], [5.556, 9.863, 17.073], [7.136, 8.223, 14.82], [8.511, 4.496, 16.7], [5.325, 2.621, 18.722], [2.869, 6.64, 13.946], [4.865, 10.194, 12.917], [4.819, 3.221, 14.742], [5.342, 2.016, 12.7], [9.326, 8.078, 14.832], [0.386, 5.985, 10.754], [1.253, 0.755, 18.791], [0.848, 10.066, 12.684], [9.886, 2.365, 16.94], [3.869, 3.463, 16.877], [3.097, 8.381, 16.943]]}, "structure_after_r2SCAN": {"cell_angstrom": [10.5, 10.5, 30.0], "elements": "O O Si O O Si O O O O Si Si O Si O O Si Si Si O Si O O O Si Si O O O O Si Si O O O O Si O O O O O Si O Si Si O Si O O O O Si O O O O O O O O Si O Si Si Si O O Si O O O O O Hf O O O O O O Hf Hf Hf Hf O Hf Hf O O O O O O O Hf O Hf O O O O O O Hf O Hf Hf O O Hf O Hf O O O O O Hf Hf Hf O O Hf O O O Hf O O O Hf Hf O O Hf O O O O Hf Hf O O O O O O Pb Pb Th Pb Pb Th O O Pb O O O O Pb", "tags": "100111001101111001110010100101000110100000010100001100010110011111110101211221212111122111112222212112211222112221221111111122221112212212112222111111111111111111", "positions_angstrom": [[7.387, 4.468, 13.952], [4.109, 6.675, 7.575], [1.584, 4.051, 8.099], [9.294, 8.791, 12.102], [7.169, 5.402, 11.366], [1.953, 2.695, 10.658], [2.352, 7.379, 5.822], [8.678, 5.124, 7.716], [2.167, 1.355, 9.766], [8.31, 3.804, 9.682], [1.629, 8.667, 6.543], [6.761, 5.62, 12.957], [2.198, 8.607, 15.181], [2.075, 8.321, 9.714], [7.1, 10.002, 12.646], [1.655, 8.47, 8.169], [7.398, 9.168, 8.632], [11.221, 8.705, 15.82], [8.324, 10.005, 11.618], [7.161, 7.098, 13.37], [3.836, 0.393, 6.4], [2.869, 3.189, 7.631], [11.259, 10.197, 16.692], [0.127, 3.354, 7.934], [3.521, 5.507, 16.609], [7.943, 5.652, 6.352], [7.91, 9.407, 5.532], [0.741, 8.763, 10.551], [6.96, 10.434, 7.711], [2.379, 6.816, 10.135], [5.672, 6.67, 7.995], [6.789, 10.482, 6.091], [5.194, 10.15, 5.85], [3.271, 9.41, 9.943], [1.034, 7.431, 12.72], [5.534, 3.272, 6.757], [0.427, 8.831, 12.202], [0.074, 8.82, 6.055], [6.182, 8.06, 8.691], [6.534, 6.389, 6.664], [7.602, 4.289, 5.479], [2.514, 9.981, 6.148], [3.943, 3.288, 6.401], [4.657, 0.998, 10.512], [9.007, 8.393, 6.257], [6.951, 1.154, 16.114], [3.984, 0.674, 8.006], [2.973, 6.073, 6.569], [8.116, 2.613, 7.382], [3.692, 1.853, 5.646], [0.834, 2.406, 11.768], [1.6, 4.017, 9.746], [9.042, 3.619, 8.23], [3.614, 4.779, 5.747], [7.008, 1.477, 5.446], [2.534, 5.524, 17.943], [8.846, 6.849, 5.704], [3.351, 3.152, 11.304], [10.621, 1.66, 14.18], [8.65, 8.45, 7.856], [5.913, 5.393, 8.963], [3.499, 0.445, 9.519], [9.229, 0.862, 11.854], [10.638, 1.191, 12.639], [4.816, 2.478, 11.206], [6.841, 4.535, 10.059], [5.168, 5.248, 13.151], [5.87, 3.286, 10.345], [7.038, 2.917, 6.216], [7.832, 9.747, 10.078], [1.665, 5.462, 7.32], [6.842, 2.768, 16.427], [1.603, 6.999, 24.347], [7.934, 3.578, 20.289], [3.788, 5.288, 20.242], [9.243, 8.74, 22.338], [6.522, 1.744, 22.533], [7.796, 5.545, 18.428], [9.287, 3.488, 24.292], [2.447, 8.796, 18.495], [1.597, 3.499, 24.352], [6.485, 7.06, 19.152], [3.753, 8.757, 20.24], [11.526, 3.33, 18.744], [1.14, 7.077, 18.832], [1.596, 10.501, 24.353], [7.995, 5.239, 23.92], [9.005, 8.746, 20.274], [2.6, 10.472, 20.428], [5.154, 5.515, 18.83], [2.74, 5.23, 15.189], [10.259, 1.572, 18.498], [9.243, 5.237, 22.334], [9.287, 10.485, 24.298], [6.522, 5.244, 22.53], [2.745, 8.75, 23.924], [1.272, 1.747, 22.536], [6.442, 10.456, 19.064], [3.993, 8.756, 22.337], [5.042, 3.501, 20.65], [10.434, 8.755, 18.886], [9.243, 1.736, 22.34], [6.522, 8.748, 22.532], [10.447, 3.39, 20.515], [8.965, 1.726, 20.202], [1.27, 8.749, 22.537], [5.407, 3.495, 22.819], [7.993, 8.74, 23.923], [10.435, 6.929, 20.619], [7.614, 1.606, 18.71], [2.743, 1.749, 23.927], [9.292, 6.984, 24.293], [10.658, 3.494, 22.821], [7.889, 10.469, 20.562], [6.846, 3.493, 24.347], [4.038, 10.501, 24.297], [8.524, 0.9, 15.842], [5.002, 1.592, 18.73], [9.045, 5.274, 20.177], [1.144, 10.443, 18.985], [10.343, 1.45, 16.143], [2.614, 6.962, 20.275], [4.32, 6.923, 16.369], [3.689, 1.778, 20.171], [3.994, 5.247, 22.334], [4.043, 6.999, 24.288], [4.041, 3.502, 24.296], [10.66, 6.993, 22.821], [10.415, 10.574, 20.66], [7.643, 8.7, 18.746], [7.876, 6.944, 20.612], [10.656, 10.496, 22.824], [7.992, 1.739, 23.924], [10.484, 5.262, 18.63], [6.85, 6.993, 24.344], [5.41, 6.996, 22.815], [5.121, 8.691, 18.746], [1.272, 5.244, 22.536], [5.15, 7.087, 20.752], [2.597, 3.673, 20.029], [2.748, 5.247, 23.922], [5.406, 10.497, 22.822], [6.845, 10.492, 24.35], [3.993, 1.753, 22.34], [11.004, 7.373, 16.795], [5.985, 1.155, 14.796], [5.114, 10.451, 20.695], [6.386, 10.46, 17.009], [7.824, 8.691, 14.703], [9.71, 5.384, 16.421], [6.318, 3.536, 18.573], [3.259, 6.947, 13.882], [5.045, 10.448, 13.177], [5.458, 3.556, 14.65], [5.234, 2.182, 12.707], [10.054, 8.816, 14.71], [0.471, 6.117, 10.977], [2.259, 1.677, 18.578], [1.008, 10.295, 12.59], [10.83, 3.317, 16.727], [4.59, 4.231, 16.67], [3.954, 9.123, 16.673]]}, "run_times": ["melt and quench of 2 cells with the learned potential PET-MAD, 64 runs (162 atoms): 2,107 to 6,017 s each on 4 vCPUs (AMD EPYC, Intel Xeon).", "r²SCAN relaxation, 128 runs (162 atoms): 150 to 1,161 s each on 16 vCPUs (AMD EPYC, Intel Xeon).", "HSE06 single point, 4 runs (162 atoms): 513 to 1,019 s each on 16 vCPUs (AMD EPYC, Intel Xeon)."]}